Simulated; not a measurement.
{"formula": "Li3SmBi2S6", "space_group": "C2/m", "property": "refractive index and optical absorption", "method": {"name": "r²SCAN by independent particles, moved to HSE06's gap, without excitons, local fields, phonons or spin–orbit coupling", "program": "our DFT code", "known_error": "We have no test with 4f electrons held in the core, and in our tests on 54 other crystals with direct gaps over 1.2 eV, it missed the refractive index measured below the gap by 3% on average."}, "notes": ["If p, d or f levels of Bi form a band edge, spin–orbit coupling mixes them, which can brighten a weak or forbidden transition, though not one that parity forbids, and can shrink the spread between polarisations. The 4f electrons of Sm are held in the core, so every transition from or to them is missing, and the real crystal can absorb light below these onsets.", "The onsets share the error of HSE06's gap. In our tests on 56 compounds of Tl, Pb or Bi, HSE06 without spin–orbit coupling missed the measured gap by 0.5 eV on average, and was usually too wide.", "Coordinates of k are in the reciprocal axes of the conventional cell.", "The remaining notes are on the crystal's structure and ground state.", "Sm is calculated as trivalent, with its 4f electrons held in the core, so their moment and levels are left out. Its PAW file is pslibrary's, regenerated with an added f projector that was set by agreement with VASP.", "Sm's empty 4f level may really lie below the conduction band, and narrow the gap.", "Without spin–orbit coupling, the gap in r²SCAN of a compound of Pb, Bi or Po can be far wider than the real one, as it is in PbTe and Bi₂Te₃.", "With spin–orbit coupling a gap in r²SCAN is usually too narrow, so it needn't be nearer the real one than the gap without.", "The ground state's values with spin–orbit coupling are our DFT code's without it, plus the changes that VASP finds in r²SCAN, since our DFT code can't add it with our PAW files that hold 4f electrons in the core."], "caution": "Some of these results are doubtful; see the notes after them.", "values": {"refractive_index_at_long_wavelengths": 2.79, "electronic_permittivity": 7.8, "refractive_index_at_589_nm": 3.06, "refractive_index_at_589_nm_by_polarisation": {"perpendicular to the ab plane": 2.94, "along a": 3.11, "along b": 3.12}, "birefringence_at_long_wavelengths": 0.134, "birefringence_at_589_nm": 0.184, "abbe_number": 8.4, "onset_of_direct_absorption_at_1_per_μm_eV": 3.13, "onset_above_band_gap_eV": 0.44, "onset_of_direct_absorption_at_10_per_μm_eV": 3.33, "direct_absorption_at_589_nm_per_μm": 0, "efficiency_of_an_ideal_solar_cell_0.5_μm_thick_by_direct_absorption_percent": 3.0}, "structure": {"cell": {"a": 6.892, "b": 11.963, "c": 6.674, "beta": 109.94}, "sites": [["Li", "2a", 0, 0, 0], ["Li", "4g", 0, 0.3205, 0], ["Sm", "2d", 0, 0.5, 0.5], ["Bi", "4h", 0, 0.1654, 0.5], ["S", "4i", 0.2521, 0, 0.7577], ["S", "8j", 0.2485, 0.1658, 0.2414]], "relaxed_in": "r²SCAN", "starting_structure": "a calculated one from the Alexandria database"}, "ground_state": {"method": "r²SCAN", "program": "our DFT code", "energy_above_hull_meV_per_atom": 0, "magnetic_order_without_4f_moments": "none"}, "notes_on_the_results": {"notes": ["Every transition is moved up by 0.30 eV, which makes the least direct gap 2.91 eV, as in HSE06. The band gap in HSE06 is 2.69 eV, and without phonons nothing is absorbed between the two.", "The transition across r²SCAN's least direct gap, at the zone-boundary point k = (0, 1, 0), is forbidden or nearly so: its Kane energy 2|p|²/m is under 0.01 eV. The first transition at that point whose mean Kane energy is 1 eV or more lies 0.45 eV higher.", "Some polarisation reaches 1 per μm at 3.11 eV, and at 3.22 eV all of them do, a spread of 0.11 eV. The first polarisation lies at 31° from c and the last at 8° from a, 87° apart.", "Up to 10 eV, the mean ε₂, smoothed by 0.1 eV, has peaks of 20 at 4.5 eV and 6.4 at 7.1 eV.", "Sunlight (AM1.5G) offers 4.1 mA/cm² above the band gap of 2.69 eV, of which a film 500 nm thick on a mirror, with no reflection at its front, absorbs 1.4 by direct transitions. With only the radiative loss of a perfect absorber with that gap, a film's efficiency would be 3.0%.", "Spin–orbit coupling, which is left out, narrows the least direct gap by an estimated 0.48 eV, and may move the onsets by as much. The Abbe number would be lower, with the edge so near to blue light. A solar cell's efficiency could be far from this one.", "The remaining notes are on the crystal's structure and ground state.", "The ground state's band edges weren't searched for again with spin–orbit coupling, so its gap with that may be too wide."]}, "run_times": {"this_property": ["Our DFT code, HSE06 single point with band energies (12 atoms, 36 k-points, bands at 5 k-points): 92 s on 16 vCPUs (Intel Xeon).", "Our DFT code, r²SCAN single point with independent-particle optics (12 atoms, 80 k-points, 98 bands, k·p interpolation between the k-points): 91 s on 4 vCPUs (Intel Xeon).", "Our DFT code, r²SCAN single point with independent-particle optics (12 atoms, 80 k-points, 1 k-point for the optics, 28 empty bands): 20 s on 4 vCPUs (Intel Xeon).", "Together these used 32 vCPU-minutes."]}}